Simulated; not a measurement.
{"formula": "C10H5IO3", "space_group": "P-1", "property": "band gap under pressure", "method": {"name": "r²SCAN+rVV10, from cells of slightly less and more volume with the shape and atoms relaxed, at 0 K", "program": "dft", "known_error": "In our tests of r²SCAN on nine mostly stiff crystals without moments, the gap's dE/d ln V was on average 1.0 eV from the measured one and its dE/dP 7 meV per GPa, though a soft crystal's error per GPa can be many times that."}, "notes": ["Its molecules, chains or layers are only weakly bound to one another, so the modulus, and any slope per GPa, is rough.", "The slopes leave out spin–orbit coupling, which can change them.", "The remaining notes are on the crystal's structure and ground state.", "In a crystal of molecules, the gap in r²SCAN+rVV10 was typically 35 to 45% narrower than by G₀W₀ in our tests."], "structure": {"cell": {"a": 6.511, "b": 6.634, "c": 10.384, "alpha": 78.75, "beta": 86.43, "gamma": 76.54}, "sites": [["C", "2i", 0.0146, 0.3273, 0.1628], ["C", "2i", 0.0359, 0.1705, 0.7979], ["C", "2i", 0.0436, 0.2854, 0.3054], ["C", "2i", 0.0818, 0.739, 0.4655], ["C", "2i", 0.1302, 0.1996, 0.5702], ["C", "2i", 0.1382, 0.6947, 0.6051], ["C", "2i", 0.1775, 0.7669, 0.2361], ["C", "2i", 0.1901, 0.1527, 0.7006], ["C", "2i", 0.2371, 0.7222, 0.3661], ["C", "2i", 0.2435, 0.2298, 0.3522], ["H", "2i", 0.0819, 0.1399, 0.8997], ["H", "2i", 0.1505, 0.6127, 0.869], ["H", "2i", 0.3558, 0.1066, 0.7249], ["H", "2i", 0.3833, 0.2208, 0.2892], ["H", "2i", 0.401, 0.6689, 0.3947], ["O", "2i", 0.1596, 0.2989, 0.0833], ["O", "2i", 0.291, 0.1854, 0.4784], ["O", "2i", 0.3227, 0.647, 0.6408], ["I", "2i", 0.4069, 0.7392, 0.0869]], "relaxed_in": "r²SCAN+rVV10", "starting_structure": "a measured one from the Crystallography Open Database"}, "values": {"gap_slope_with_pressure_meV_per_GPa": -170, "gap_slope_with_log_volume_eV": 2.38, "least_direct_gap_slope_with_log_volume_eV": 2.03, "hydrostatic_bulk_modulus_GPa": 14.0}, "ground_state": {"method": "r²SCAN+rVV10", "program": "dft", "energy_above_hull_meV_per_atom": 308, "band_gap_eV": 2.35, "band_gap_with_spin_orbit_eV": 2.3, "magnetic_order": "none"}, "notes_on_the_results": {"notes": ["With 2% less and more volume (steps of 0.02 in ln V), and the shape and atoms relaxed, the pressure changes by +0.30 and −0.26 GPa, which is a bulk modulus of 14.0 GPa. Each 1% of volume changes a by 0.32%, b by 0.51% and c by 0.14%, and the angles too.", "The r²SCAN+rVV10 gap changes by −48 meV when squeezed and by +47 meV when stretched, so dE/d ln V is 2.38 eV and dE/dP is −170.0 meV per GPa.", "The least direct gap changes by −41 meV when squeezed and by +40 meV when stretched, so its dE/d ln V is 2.03 eV and its dE/dP is −144.6 meV per GPa."]}, "run_times": {"this_property": ["r²SCAN+rVV10 relaxation in a fixed cell, 11 runs (38 atoms, 108 k-points): from 19 s (1 step) to 2.6 min (10 steps) on 16 vCPUs, summing to 13 min.", "r²SCAN+rVV10 single point with band energies, 3 runs (38 atoms, 24 k-points, bands at 80 k-points): 14 to 23 s each on 16 vCPUs (Intel Xeon), summing to 55 s.", "Together these used 3.8 vCPU-hours."]}}